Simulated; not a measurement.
{"title": "Selective deposition: binding and first reactions of BuCN [pentanenitrile] on bare Ru(0001)", "notation": "A star marks what is bound to the surface.", "series": [{"series": "Selective deposition: BuCN [pentanenitrile] on each surface", "what_changes": "the surface"}, {"series": "Selective deposition: each inhibitor on bare Ru(0001)", "what_changes": "the inhibitor"}], "method": {"slab": "The slab was cut from the bulk crystal, with 4 atomic layers. The lowest 2 are held at the bulk's places. For this record DFT relaxed all but the 32 held atoms of the slab's 64 (Ru₆₄), in a periodic cell of 10.79 by 10.79 Å at 120° (1.01 nm²) that is 27.5 Å high.", "dft": "Plane-wave PAW DFT, with a cutoff of 510 eV (around which the plane waves fade out), a 3×3 mesh of k-points shifted from Γ by 0.5 and 0.5 of a step, Gaussian smearing of 0.2 eV and a dipole correction. Each gas is one molecule in a box, at the same cutoff. Structures were converged on r²SCAN+rVV10's own forces, to 0.03 eV/Å unless a doubt says otherwise, by our optimiser, in which a learned potential only chooses the next point. Each energy is then a single point with a search for lower electronic states, magnetic ones included. The values in optB88-vdW, rev-vdW-DF2 and RPBE are such single points on r²SCAN+rVV10's structures, and not those methods' own minima or saddles. RPBE has no dispersion term, so can put a state that dispersion binds, as it does a large adsorbed molecule, far too high.", "search_for_poses": "Poses of the whole molecule were proposed by the learned potential PET-MAD-S 1.6.0 and another learned potential, from 240 starts and by brief heating. DFT relaxed 6 of the lowest. The bound state is the lowest that stayed whole, of those and of the reactions' own starts, and a lower one may exist.", "search_for_reactions": "The sorts of reaction were chosen by rule, from the molecule's groups and the face's sites. Each was searched with the potential PET-MAD (PET-MAD-S 1.6, learned from r²SCAN without spin), with D3(BJ) added, from many docked starts at a few sites of each kind and from the lowest poses, by climbing from half-made bonds and by driving them. DFT followed the likeliest paths of the likeliest sorts, going by their tops and by how firmly their products are held. A product is its own path's, and a lower one may lie at another site. A saddle has a negative curvature in DFT, and was followed down on both sides. No barrier was searched for between the gas, the bound state and a path's own start. A lower path, or another reaction altogether, may exist.", "warnings": "The optimiser's points go through the program's interface for dynamics, which can warn of a trajectory's energy whenever the search jumps to an unrelated structure. A real change of electronic state at a given structure shows against its single point, and is then listed as a doubt.", "states": "All of these are r²SCAN+rVV10's, unless a key names another method. An atom's number is its place in the cell, and a bonded neighbour is any atom within about 1.3 times the sum of the covalent radii, which at a saddle can be a mere contact. Energies count from the surface before the step, with any arriving gas far away. An imaginary wavenumber is from DFT's curvature along a direction that the optimiser's model gave, so its size is a lower limit. Where a molecule has no bound empty level, its LUMO is a state of its box. A d band's centre is taken from 10 eV below the Fermi level to 5 eV above. The dipole is the whole cell's, and is positive where its positive end is on top. Lists of vibrations hold the other atoms still, and so can give a smaller imaginary one. Positions are those of the molecule and the atoms that hold it, with the vacuum along +z."}, "known_errors": ["This method's transition states missed our check against measurements: r²SCAN+rVV10 put 18 of 19, mostly of small molecules on silicon and metals, lower against the gas than experiments do, and was off by 0.38 eV on average (76% of their mean size, or 3.7 decades in a rate at 250 °C), and rev-vdW-DF2 by 0.30 eV (59%). A second check judged r²SCAN+rVV10's mean errors by pass marks that we fixed beforehand. Its measurements are mostly of small molecules, and its desorptions mostly of weakly bound ones, near 200 K. The 55 free-energy barriers to desorption from metals were 22% off, mostly too high, which passes, but is no better than guessing one value for all (rev-vdW-DF2 was 30% off, mostly too low, and misses). Without Au and Ag r²SCAN+rVV10's error is 32%, which would miss. The 31 on bare oxides and graphite were 18% off, which passes (rev-vdW-DF2 was 29% off, and misses). The 20 prefactors of desorption were 1.5 decades off, mostly too high, which only just passes, but is no better than guessing one value for all. The 16 free-energy barriers to a first reaction on metals were 26% off, mostly too low, which misses (rev-vdW-DF2 was 26% off, mostly too low, and misses). The 14 free-energy barriers to a layer's decomposition on metals were 51% off, mostly too high, which misses, and is no better than guessing one value for all (rev-vdW-DF2 was 50% off, and misses). The worst was four times too high, in a perfect layer that left its fragments no free site, and 3 more layers gave no value. The 10 chances that a precursor reacts at a collision were 4.2 decades off, too high in 8, which misses, and is no better than guessing one value for all (rev-vdW-DF2 was 4.0 decades off, too high in 8, and misses). About half of those references are our estimates from the dose that saturates a face, whereas the calculation is for its best site. The 12 chances that H₂ or CH₄ reacts at a collision with a metal were 1.6 decades off, too high in 12, which passes (rev-vdW-DF2 was 1.0 decades off, too high in 10, and passes). The 43 full layers' densities were 27% off, which misses. On metals the outcome was right for 42 of 43 molecules that react on heating, and 18 of 27 that leave whole, which misses. Another 5 of its slowest cases hadn't ended. No rate was checked for a precursor of Mo, Ru or Hf, on a native oxide, or for any precursor on a layer.", "In r²SCAN+rVV10, 39 bound states moved by 0.02 eV on average (1% of the binding), and by 0.2 eV at most. The tops of 34 fastest reactions moved by 0.11 eV (11% of the barrier): four were lower by 0.1 to 0.5 eV, and three were higher, the worst by 0.8 and 1.2 eV. Once a slower reaction's top fell by 0.5 eV, which made it the fastest. Both searches share their potentials and their rules for sites, so they can miss the same path.", "Outside the rates, energies are electronic ones, extrapolated to no smearing, with no zero-point, thermal or entropy terms and no spin–orbit coupling. They hold for this slab and coverage, and the slab's size wasn't varied for this case.", "The face is one ideal slab, without steps, defects or impurities other than any that its description names, and it carries one such molecule in each cell.", "These are calculated steps on ideal slabs, and no forecast of whether or where a film grows, even where the methods agree. A rule that we built on such steps called 22 of 50 published cases of selective deposition rightly (44%), where always saying “no selectivity” gets 25."], "binding": {"value": {"quantity": "adsorption energy, which is negative where it binds. With its sign turned it's the barrier to desorption, if none lies in the way of adsorption", "eV": {"r²SCAN+rVV10": -2.47, "optB88-vdW": -2.03, "rev-vdW-DF2": -2.15, "RPBE": -0.58}, "agreement": "The slab's 3 methods with dispersion agree on the sign, and span 0.44 eV, or 18% of r²SCAN+rVV10's value. RPBE, without dispersion, has the same sign as r²SCAN+rVV10."}, "relaxed_poses_above_the_lowest_in_r²SCAN+rVV10_eV": "0.00, 0.00, 0.01, 0.04, 0.90, 0.91. These are the relaxations' own energies, before any search for a lower magnetic state.", "held_by": "3 bonds between its N and the face's Ru and 3 bonds between its C and the face's Ru", "shortest_distances_Å": {"its N to the face's Ru": 2.03, "its C to the face's Ru": 2.16}, "its_most_stretched_bond": "C–N, by 16%", "states": {"the surface alone": {"bonded_neighbours_Å": {"Ru49": "9 Ru at 2.57 to 2.70", "Ru50": "9 Ru at 2.57 to 2.70"}, "bader_charges_e": {"Ru49": -0.06, "Ru50": -0.06}, "work_function_eV": 5.15, "d_band_centres_from_the_fermi_level_eV": {"Ru49": -1.65, "Ru50": -1.65}, "dipole_e_Å": 0.02}, "the free molecule": {"bonded_neighbours_Å": {"N70": "C69 1.15"}, "bader_charges_e": {"N70": -1.26}, "homo_lumo_gap_eV": {"r²SCAN+rVV10": 7.71}}, "the bound molecule": {"bonded_neighbours_Å": {"Ru49": "N70 2.05, C69 2.24, 9 Ru at 2.58 to 2.89", "Ru50": "N70 2.03, 9 Ru at 2.60 to 2.84", "N70": "C69 1.34, Ru50 2.03, Ru49 2.05, Ru61 2.08"}, "bader_charges_e": {"Ru49": 0.19, "Ru50": 0.19, "N70": -1.2, "sum over the atoms from the gas": -0.85}, "work_function_eV": 4.31, "dipole_e_Å": 0.48}}, "vibrations": {"method": "r²SCAN+rVV10, harmonic, with imaginary wavenumbers written as negative", "moving_atoms": "C5H9N", "zero_point_energy_less_the_reactants_eV": -0.06, "wavenumbers_per_cm": [3085, 3050, 3037, 3031, 3015, 2991, 2965, 2918, 2752, 1478, 1470, 1456, 1434, 1419, 1394, 1374, 1338, 1313, 1286, 1273, 1228, 1211, 1105, 1092, 1072, 1029, 923, 917, 819, 804, 693, 576, 455, 377, 356, 314, 288, 261, 254, 171, 156, 104, 99, 68, 19]}, "positions_Å": "Ru49 1.45 0.72 12.38; Ru50 0.00 3.17 12.38; Ru61 -1.44 0.73 12.36; Ru64 0.00 -1.52 12.35; C65 -2.47 -3.25 15.78; C66 -2.06 -1.81 15.54; C67 -0.55 -1.61 15.65; C68 -0.08 -0.18 15.40; C69 -0.07 0.25 13.96; N70 0.02 1.54 13.60; H71 -2.20 -3.57 16.79; H72 -3.54 -3.39 15.65; H73 -1.96 -3.92 15.08; H74 -2.58 -1.13 16.23; H75 -2.41 -1.49 14.54; H76 -0.05 -2.28 14.94; H77 -0.23 -1.92 16.65; H78 0.94 -0.06 15.77; H79 -0.71 0.54 15.95"}, "reactions": [{"sort": "scission of one of its C–H bonds", "equation": "BuCN → C₅H₈N* + H*, by C–H scission", "reacting_bonds": {"where_the_path's_search_began": "at a C bonded to two C and two H, over one Ru atom", "bonds_to_break": ["C66–H75"], "pairs_that_the_search_drew_together": ["H75–Ru62", "C66–Ru62"]}, "outcome": "One saddle was found on the path.", "values": [{"quantity": "barrier, from the bound molecule to the highest saddle", "eV": {"r²SCAN+rVV10": 0.75, "optB88-vdW": 0.85, "rev-vdW-DF2": 0.74, "RPBE": 1.02}, "agreement": "The slab's 3 methods with dispersion span 0.11 eV, or 15% of r²SCAN+rVV10's value."}, {"quantity": "energy of the highest saddle, from the reactants apart", "eV": {"r²SCAN+rVV10": -1.73, "optB88-vdW": -1.18, "rev-vdW-DF2": -1.41, "RPBE": 0.43}, "agreement": "The slab's 3 methods with dispersion agree on the sign, and span 0.55 eV, or 32% of r²SCAN+rVV10's value. RPBE, without dispersion, has the opposite sign to r²SCAN+rVV10."}, {"quantity": "reaction energy with all the products on the surface, from the reactants apart", "eV": {"r²SCAN+rVV10": -2.36, "optB88-vdW": -1.71, "rev-vdW-DF2": -1.96, "RPBE": 0.04}, "agreement": "The slab's 3 methods with dispersion agree on the sign, and span 0.65 eV, or 28% of r²SCAN+rVV10's value. RPBE, without dispersion, has the opposite sign to r²SCAN+rVV10."}], "states": [{"state": "the path's start", "is": "a minimum", "energy_eV": -2.46, "lengths_Å": {"C66–H75": 1.12, "H75–Ru62": 2.13, "C66–Ru62": 3.23}, "bonded_neighbours_Å": {"Ru62": "9 Ru at 2.58 to 2.73", "C66": "H74 1.10, H75 1.12, C65 1.52, C67 1.52", "H75": "C66 1.12"}, "bader_charges_e": {"Ru62": -0.02, "C66": 0.07, "H75": -0.08, "sum over the atoms from the gas": -0.85}, "work_function_eV": 4.31, "dipole_e_Å": 0.48, "other_bonds_since_the_reactants": "Ru58–C69, Ru59–C69, Ru59–N70, Ru63–C69, Ru63–N70 and Ru64–N70 formed"}, {"state": "the saddle", "is": "a saddle", "energy_eV": -1.73, "lengths_Å": {"C66–H75": 1.6, "H75–Ru62": 1.66, "C66–Ru62": 2.33}, "imaginary_wavenumber_per_cm": 930, "bonded_neighbours_Å": {"Ru62": "H75 1.66, C66 2.33, 9 Ru at 2.66 to 2.73", "C66": "H74 1.10, C65 1.52, C67 1.53, Ru62 2.33", "H75": "Ru62 1.66"}, "bader_charges_e": {"Ru62": 0.09, "C66": -0.13, "H75": -0.07, "sum over the atoms from the gas": -1.0}, "work_function_eV": 4.27, "dipole_e_Å": 0.51, "other_bonds_since_the_reactants": "Ru58–C69, Ru59–C69, Ru59–N70, Ru63–C69, Ru63–N70 and Ru64–N70 formed"}, {"state": "the path's end", "is": "a minimum", "energy_eV": -2.36, "lengths_Å": {"C66–H75": 2.66, "H75–Ru62": 1.86, "C66–Ru62": 2.16}, "bonded_neighbours_Å": {"Ru62": "H75 1.86, C66 2.16, 9 Ru at 2.62 to 2.78", "C66": "H74 1.13, C65 1.53, C67 1.54, Ru62 2.16", "H75": "Ru62 1.86, Ru50 1.88, Ru51 1.88"}, "bader_charges_e": {"Ru62": 0.19, "C66": -0.17, "H75": -0.27, "sum over the atoms from the gas": -1.32}, "work_function_eV": 4.24, "dipole_e_Å": 0.52, "other_bonds_since_the_reactants": "Ru50–H75, Ru51–H75, Ru58–C69, Ru59–C69, Ru59–N70, Ru63–C69, Ru63–N70 and Ru64–N70 formed"}], "vibrations_at_its_top": {"method": "r²SCAN+rVV10, harmonic, with imaginary wavenumbers written as negative", "moving_atoms": "C5H9NRu", "zero_point_energy_less_the_reactants_eV": -0.21, "wavenumbers_per_cm": [3059, 3044, 3030, 3018, 3004, 2975, 2962, 2959, 1835, 1468, 1459, 1457, 1453, 1387, 1352, 1323, 1291, 1264, 1228, 1210, 1115, 1102, 1042, 1016, 952, 931, 902, 824, 807, 562, 526, 486, 411, 395, 362, 342, 313, 258, 240, 198, 182, 164, 158, 124, 109, 90, 34, -934]}, "positions_Å": {"the saddle": "Ru58 5.37 3.17 12.35; Ru59 3.93 5.40 12.39; Ru62 8.08 3.11 12.41; Ru63 6.80 5.44 12.31; Ru64 5.39 7.83 12.39; C65 9.29 2.61 15.40; C66 8.00 3.04 14.74; C67 7.29 4.14 15.52; C68 5.78 4.29 15.26; C69 5.50 4.84 13.89; N70 5.37 6.16 13.62; H71 9.11 2.31 16.44; H72 9.74 1.75 14.88; H73 10.04 3.41 15.40; H74 7.33 2.18 14.66; H75 8.71 3.99 13.67; H76 7.78 5.11 15.37; H77 7.41 3.91 16.59; H78 5.34 4.96 16.01; H79 5.30 3.31 15.37", "the path's end": "Ru50 10.82 3.11 12.30; Ru51 9.41 5.48 12.31; Ru58 5.37 3.17 12.32; Ru59 3.93 5.39 12.38; Ru62 8.05 3.05 12.42; Ru63 6.81 5.43 12.33; Ru64 5.40 7.78 12.39; C65 8.78 1.62 15.02; C66 7.58 2.33 14.40; C67 7.14 3.46 15.36; C68 5.74 4.08 15.20; C69 5.52 4.76 13.88; N70 5.37 6.08 13.67; H71 8.51 1.16 15.98; H72 9.16 0.77 14.42; H73 9.61 2.31 15.19; H74 6.74 1.58 14.37; H75 9.45 3.89 13.32; H76 7.88 4.27 15.30; H77 7.19 3.07 16.38; H78 5.58 4.80 16.01; H79 4.99 3.29 15.32"}}], "rates": {"about": "Rates are by transition-state theory, from each named method's energies on r²SCAN+rVV10's structures, with a value for each temperature. The spread is the range of the methods' logarithms. rev-vdW-DF2 and optB88-vdW are close kin, so their agreement shows little. Gases are ideal, with their translation, rigid rotation, symmetry number and spin. Calculated vibrations are r²SCAN+rVV10's harmonic ones, of the whole molecule and of the surface's light atoms that it engages. A small imaginary one counts as real, and any under 50 cm⁻¹ is raised to that. Every site is taken to cover 0.2 nm², to match the calculated one, to ignore its neighbours and to trap each molecule that strikes it while it's empty. Desorption follows from that by detailed balance. “At once” marks a constant over kT/h, about 10¹³ s⁻¹, where this theory fails and no spread is given. A reaction's rate is how fast an unreacted site is converted for good, if that were its only reaction. A product can fall back until its by-product leaves, or until a further step uses it up, which is assumed to take a second. Only the time that a site spends unreacted is counted, so a rate can exceed that step's. An H atom that splits off an arriving molecule on a metal is assumed not to return. The rate includes the wait for a molecule, so it can't exceed the collisions, and methods that all reach that limit may still differ on the barrier. Tunnelling, other conformers and a weakly bound molecule's free gliding are left out, so the spread isn't the whole error. These are single steps on an ideal face, and not rates of growth.", "celsius": [150, 250, 350, 450], "gas_pressure_Pa": 10, "log10_collisions_with_a_site_per_second": [4.4, 4.4, 4.4, 4.3], "the_whole_molecule": {"vibrations": "calculated", "entropy_of_adsorption_J_per_mol_K_at_250_C_and_1_bar": -203, "desorption": {"log10_prefactor_per_second_at_250_C": 18.8, "arrhenius_activation_energy_eV_at_250_C": {"r²SCAN+rVV10": 2.47, "rev-vdW-DF2": 2.15, "optB88-vdW": 2.03}, "log10_rate_constant_per_second": {"r²SCAN+rVV10": [-10.7, -5.0, -1.2, 1.5], "rev-vdW-DF2": [-6.9, -1.9, 1.4, 3.7], "optB88-vdW": [-5.5, -0.8, 2.3, 4.6], "spread": [5.2, 4.2, 3.5, 3.1]}}, "log10_share_of_sites_taken_if_it_did_not_react": {"r²SCAN+rVV10": [0.0, 0.0, 0.0, 0.0], "rev-vdW-DF2": [0.0, 0.0, 0.0, -0.1], "optB88-vdW": [0.0, 0.0, 0.0, -0.4], "spread": [0.0, 0.0, 0.0, 0.4]}}, "reactions": [{"equation": "BuCN → C₅H₈N* + H*, by C–H scission", "note": "By r²SCAN+rVV10 at 150 °C its H could return within a second, so its rate holds only if that H is carried off.", "vibrations": "calculated", "over_its_transition_state_from_the_bound_molecule": {"log10_prefactor_per_second_at_250_C": 12.8, "arrhenius_activation_energy_eV_at_250_C": {"r²SCAN+rVV10": 0.62, "rev-vdW-DF2": 0.62, "optB88-vdW": 0.73}, "log10_rate_constant_per_second": {"r²SCAN+rVV10": [5.4, 6.8, 7.8, 8.5], "rev-vdW-DF2": [5.4, 6.8, 7.8, 8.5], "optB88-vdW": [4.2, 5.8, 6.9, 7.8], "spread": [1.2, 1.0, 0.9, 0.7]}}, "log10_reverse_rate_constant_per_second": {"r²SCAN+rVV10": [5.7, 7.3, 8.4, 9.2], "rev-vdW-DF2": [6.8, 8.1, 9.1, 9.8], "optB88-vdW": [7.1, 8.4, 9.3, 9.9], "spread": [1.4, 1.1, 0.9, 0.7]}, "log10_chance_that_a_colliding_molecule_reacts_before_it_leaves": {"r²SCAN+rVV10": [0.0, 0.0, 0.0, 0.0], "rev-vdW-DF2": [0.0, 0.0, 0.0, 0.0], "optB88-vdW": [0.0, 0.0, 0.0, 0.0], "spread": [0.0, 0.0, 0.0, 0.0]}, "log10_rate_per_site_per_second": {"r²SCAN+rVV10": [4.4, 4.4, 4.4, 4.3], "rev-vdW-DF2": [4.4, 4.4, 4.4, 4.3], "optB88-vdW": [4.0, 4.4, 4.4, 4.3], "spread": [0.4, 0.0, 0.0, 0.0]}}]}, "run_times": ["placing of the adsorbate's starts, by geometry alone: 3 s on 4 vCPUs (AMD EPYC).", "relaxations with a learned potential, and not DFT, 2 runs (79 atoms): 2 to 49 s each on one shared H100.", "anneals by molecular dynamics, and relaxations with a learned potential, and not DFT, 2 runs (79 atoms): 68 to 79 s each on one shared H100.", "search for poses with the learned potential PET-MAD-S 1.6.0 and D3 (79 atoms): 815 s on 16 vCPUs (AMD EPYC).", "r²SCAN+rVV10 relaxation, with the learned potential PET-MAD choosing the steps, 8 runs (64 to 79 atoms): 88 to 545 s each on 16 vCPUs (AMD EPYC).", "r²SCAN+rVV10 single point, with a search for lower electronic states, 6 runs (64 to 79 atoms): 700 to 2,464 s each on 16 vCPUs (AMD EPYC, Intel Xeon).", "r²SCAN+rVV10 relaxation of a molecule in the DFT code, with the learned potential PET-MAD choosing the steps (15 atoms): 27 s on 8 vCPUs (AMD EPYC).", "r²SCAN+rVV10 single point of a molecule in the DFT code, with a search for lower electronic states (15 atoms): 30 s on 8 vCPUs (AMD EPYC).", "search for the step's paths with the learned potential PET-MAD and D3(BJ) (79 atoms): 2,903 s on 16 vCPUs (AMD EPYC).", "r²SCAN+rVV10 search for saddles and their ends in the DFT code, with the learned potential PET-MAD choosing the steps (79 atoms): 1,679 s on 32 vCPUs (AMD EPYC).", "rev-vdW-DF2 single point of a molecule in the DFT code, with a search for lower electronic states (15 atoms): 19 s on 8 vCPUs (AMD EPYC).", "optB88-vdW single point of a molecule in the DFT code, with a search for lower electronic states (15 atoms): 19 s on 8 vCPUs (AMD EPYC).", "RPBE single point of a molecule in the DFT code, with a search for lower electronic states (15 atoms): 11 s on 8 vCPUs (AMD EPYC).", "rev-vdW-DF2 single point, with a search for lower electronic states, 2 runs (64 to 79 atoms): 237 to 801 s each on 16 vCPUs (AMD EPYC, Intel Xeon).", "optB88-vdW single point, with a search for lower electronic states, 2 runs (64 to 79 atoms): 221 to 1,077 s each on 16 vCPUs (AMD EPYC, Intel Xeon).", "RPBE single point, with a search for lower electronic states, 2 runs (64 to 79 atoms): 198 to 339 s each on 16 vCPUs (AMD EPYC).", "rev-vdW-DF2 single points on 3 structures in the DFT code, with a search for lower electronic states (79 atoms): 724 s on 16 vCPUs (AMD EPYC).", "optB88-vdW single points on 3 structures in the DFT code, with a search for lower electronic states (79 atoms): 3,238 s on 16 vCPUs (Intel Xeon).", "RPBE single points on 3 structures in the DFT code, with a search for lower electronic states (79 atoms): 1,029 s on 16 vCPUs (AMD EPYC).", "r²SCAN+rVV10 force constants by finite differences in the DFT code, 7 runs (64 to 79 atoms): 376 to 6,600 s each on 16 vCPUs (Intel Xeon).", "r²SCAN+rVV10 force constants by finite differences in the DFT code (15 atoms): 410 s on 8 vCPUs (AMD EPYC)."]}